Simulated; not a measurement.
{"formula": "ThNi2Si2", "space_group": "I4/mmm", "property": "band gap", "method": {"name": "HSE06, without phonons or spin–orbit coupling", "program": "dft", "known_error": "In our tests HSE06 closed several narrow gaps, of up to 0.3 eV, and an optical one of 0.75 eV. A zero can also be false where the real crystal has a lower symmetry."}, "notes": ["The remaining notes are on the crystal's structure and ground state.", "A real form can lie above another if it is made at high pressure or temperature. DFT can also misrank two forms, as r²SCAN puts rutile above anatase, and hcp Co above bcc."], "caution": "The crystal's structure or ground state is in some doubt; see the notes after the results.", "values": {"band_gap_eV": 0.0, "band_gap_with_spin_orbit_eV": null}, "structure": {"cell": {"a": 4.074, "c": 9.499}, "sites": [["Th", "2a", 0, 0, 0], ["Ni", "4d", 0, 0.5, 0.25], ["Si", "4e", 0, 0, 0.369]], "relaxed_in": "r²SCAN", "starting_structure": "a measured one from the Crystallography Open Database"}, "ground_state": {"method": "r²SCAN", "program": "dft", "energy_above_hull_meV_per_atom": 14, "band_gap_eV": 0.0, "band_gap_with_spin_orbit_eV": 0.0, "magnetic_order": "none"}, "notes_on_the_results": {"notes": ["HSE06 with spin–orbit coupling wasn't run, since so plain a metal would have no gap with it either.", "The remaining notes are on the crystal's structure and ground state.", "The crystal lies 14 meV per atom above another structure of this formula, one built by analogy with a form of ThPt₂Si₂, in space group P4/nmm."]}, "run_times": {"this_property": ["HSE06 single point with band energies (5 atoms, 243 k-points, bands at 11 k-points): 2.1 min on 16 vCPUs (AMD EPYC)."]}}